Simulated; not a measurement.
{"formula": "ScPaTi2O8", "space_group": "I-4", "property": "orbital make-up of the electronic states", "method": {"name": "r²SCAN, with Löwdin's projections of the states", "program": "our DFT code", "known_error": "In our tests on 61 crystals, our DFT code and VASP agreed within 0.05 eV on a centre and 1 point on a share nine times in ten, but another choice of orbitals often changes a share by 10 to 60% of itself, and typically moves a centre by 0.1 eV, or by 0.3 for an early metal's d and 0.7 for a metal's p."}, "notes": ["Our DFT code projects the states on free atoms' orbitals, made orthogonal by Löwdin's method, and our own script averages over energy, so counts and shares are approximate.", "A shell's centre is the mean energy of the middle 80% of its filled states, over all its element's atoms, and its marks are the means around their 10% and 90% points. Its count includes its share of the bonds, so a formally empty shell has one too.", "What a shell has below the lowest energy that is counted, as in the 2s bands of N, O and F, is left out, so its count can be short.", "Energies are from the valence-band top, and states are counted down to −12 eV. A shell may have gaps between its marks, so its centre is a mean and needn't be a level. Weight in a distant band can pull a mark far out, and the centre too.", "In reality the 5f states of Pa are much changed by spin–orbit coupling and by correlation, which are left out, so their figures are only a rough guide.", "The shares of the highest filled and the lowest empty state are means over any states that are degenerate with them. Those within 0.3 eV can differ, since a flatter band nearby can outweigh that state.", "The rest of the states lies in shells that aren't named, such as most elements' outer s, or in no orbital, as between the atoms. Most metals' empty p shells aren't projected on, so their neighbours' counts and shares take in part of that weight.", "The d shells of Sc and Pa are wide enough to take in part of the neighbours' states, so their weight in the filled states can be too high.", "The remaining notes are on the crystal's structure and ground state.", "Few compounds of Pa have been made, so a missing competing phase is likelier than usual.", "Where empty 5f levels set the gap, that in r²SCAN can be far narrower than a hybrid functional's, and we haven't tested it against measurement.", "With spin–orbit coupling a gap in r²SCAN is usually too narrow, so it needn't be nearer the real one than the gap without."], "structure": {"cell": {"a": 5.044, "c": 10.629}, "sites": [["Sc", "2a", 0, 0, 0], ["Pa", "2c", 0, 0.5, 0.25], ["Ti", "2b", 0, 0, 0.5], ["Ti", "2d", 0, 0.5, 0.75], ["O", "8g", 0.1775, 0.2396, 0.8388], ["O", "8g", 0.1859, 0.7424, 0.413]], "relaxed_in": "r²SCAN", "starting_structure": "a calculated one from the Alexandria database"}, "values": {"filled_shells": {"Sc 3d": {"electrons_per_atom": 1.1, "centre_eV": -2.82, "lower_mark_eV": -4.3, "upper_mark_eV": -1.1}, "Pa 6d": {"electrons_per_atom": 1.5, "centre_eV": -3.75, "lower_mark_eV": -4.6, "upper_mark_eV": -1.6}, "Pa 5f": {"electrons_per_atom": 1.4, "centre_eV": -2.21, "lower_mark_eV": -3.7, "upper_mark_eV": -0.7}, "Ti 3d": {"electrons_per_atom": 2.0, "centre_eV": -3.0, "lower_mark_eV": -4.3, "upper_mark_eV": -1.4}, "O 2p": {"electrons_per_atom": 4.8, "centre_eV": -2.35, "lower_mark_eV": -4.2, "upper_mark_eV": -0.6}}, "shares_within_0.3_eV_of_the_valence_band_top_percent": {"O 2p": 92, "Pa 5f": 2, "Ti 3d": 1, "Sc 3d": 1, "the rest": 3}, "shares_within_0.3_eV_of_the_conduction_band_bottom_percent": {"Pa 5f": 64, "Ti 3d": 28, "O 2p": 4, "Sc 3d": 2, "Pa 6d": 1, "the rest": 2}, "shares_of_the_highest_filled_state_percent": {"O 2p": 94, "Pa 5f": 2, "Sc 3d": 1, "the rest": 3}, "shares_of_the_lowest_empty_state_percent": {"Pa 5f": 64, "Ti 3d": 30, "Sc 3d": 3, "O 2p": 2, "Pa 6d": 1, "the rest": 1}}, "ground_state": {"method": "r²SCAN", "program": "our DFT code", "energy_above_hull_meV_per_atom": 39, "magnetic_order": "none"}, "run_times": {"this_property": ["Our DFT code, r²SCAN single point with density of states (12 atoms, 6×6×6 k-mesh, 12×12×12 k-mesh for the density of states): 38 s on 16 vCPUs (Intel Xeon)."]}}